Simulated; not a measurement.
{"film": "amorphous In–Si oxide (In:Si = 14:1)", "defect": "a proton", "series": "Protons in whole cells of amorphous oxides, from film to film", "method": "Plane-wave PAW DFT in our DFT code, at the one k-point (¼, ¼, ¼) and at the film's own fixed lattice. r²SCAN found the structures, with the middle of a smooth cutoff at 330 eV in the searches and then at 540 eV. HSE06, DD-PBE0 and HISS are single points at those structures, at 510 eV. DD-PBE0 has 1/ε∞ = 0.252 of exact exchange, by the film's calculated ε∞, and HISS is a double range-separated hybrid. An even number of electrons was relaxed without spin, and then tested for a lower magnetic state in r²SCAN, but not in the hybrids. \"HSE06, relaxed\" has each structure converged again in HSE06. The search alone was at the k-point (½, ½, ½). A site is named by the metals about its O in the perfect film. The proton was relaxed from three starts on every O, and from more on the lower ones, with no anneal of the film. The hydride was relaxed in holes throughout the cell, and again about the lowest. A minimum or a hop wasn't kept if its atoms that move over 0.5 Å are 20 or more, and form a chain across the cell, and so join their own images. A glass can relax for good when it's disturbed. So at low or limiting minima the defect was undone and the film relaxed, and any gain of over 0.05 eV was added back there, and at each minimum that is nearer to that film than to the first. That test can miss a gain, so a low site may still owe some of its depth to one. It can also find a gain that a form hadn't taken, which puts that form too high. At −1, H was also searched throughout the cell as a hydroxyl beside two electrons that metals trap, mostly by drawing two metals together as the O between them made way, or by making room for a lone pair on any Sn, Sb or Ge. That search was at (¼, ¼, ¼), and passed over any form whose undoing left the glass itself lower. Each such form has its own correction for images. It had no hops, so how fast it arises is unknown. The table's energies are r²SCAN single points at 540 eV on the search's structures. An O's lowest minimum may also be one that the search for hops came upon, and the low sites were searched hardest. The cell's lowest were relaxed again at 540 eV. A formation energy has the Fermi level at the same method's conduction edge, with the atoms at rest, counts O from ½O₂ and H from ½H₂, and has Kumagai and Oba's correction for a charge's images, as the mean over the cell's converged structures at that charge. The level is the Fermi level at which the lowest forms that were found at the two charges tie, wherever they lie in the cell. It's counted from that edge, so one in the gap is negative. Lengths, charges and harmonic wavenumbers are r²SCAN's. A metal counts as bonded to O and to H within 2.65 and 2.45 Å for In and 2.15 and 1.95 Å for Si. A bond to O is broken or made if it passes that by 0.15 Å on both sides.", "film's_making": "The film is modelled by 6 cubic and periodic cells of 152 atoms, with no surface and no hydrogen of their own. They're fully oxidised (In at +3, Si at +4), so no cation dopes them, and they have no carriers. A learned potential cooled each from a melt, at 30 K/ps from 1,900 to 700 K, at no pressure. Its cations began mixed at random, and cells so small can't show whether they would separate. 1 more of this film's cells was dropped for beginning to crystallise. r²SCAN relaxed the cells to zero pressure, though a cube keeps a shear stress, mostly of 1 to 2 GPa, and aged them: it put a vacancy (neutral, and +2) or a proton at each O, or a hydride beside each metal atom, relaxed, undid that and relaxed again, and kept forms that were over 0.04 eV lower with no O–O or metal–metal bond. A wider search can still find lower ones. A sputtered or ALD film isn't made so, and its structure may differ.", "known_errors": "The following tests are of the same methods in amorphous In–Ga–Zn oxides, and not in this film. In six cells of different compositions, r²SCAN's search for the proton went on with more starts at every O and about 70% more hops, which lowered the lowest site in one, by 0.06 eV. An anneal by a learned potential, of 32 ps at up to 900 K, then led to a deeper site in two, by 0.12 and 0.18 eV (9 and 15% of the long-range barrier), or in all six, by up to 0.5, if changes that span the cell count. None of those cells was of lowered density. Some of a site's depth in a hybrid may be a gain of the film's that r²SCAN lacks. The remaining tests were of defects at single sites in such films. Forms in five compositions were relaxed again in cells eight times as large, in r²SCAN at the lower cutoff and with no new search. Some bare vacancies then gave their electrons to the band, and fell by 0.4 to 1.5 eV (30% of r²SCAN's gap or more), so the small cell can hold forms that a film wouldn't. They were all three neutral ones whose filled level lay within 0.3 eV of the conduction edge, three of 13 from there to 0.7, and seven of nine at +1 within 0.6, but none of 13 deeper forms. With electrons kept at the defect, 39 levels moved by 0.05 eV (root mean square; 4% of that gap), and 81 formation energies by 0.06, but 20 others, in which more than five atoms move over 0.5 Å, by 0.18 (15%). At the same structures, 16 r²SCAN levels differed in VASP by 0.04 eV, and 40 formation energies by 0.07 (root mean squares; 3 and 5% of the gap). From each method's conduction edge, 29 levels lay on average 0.57 eV higher in r²SCAN than in the RPA with G₀W₀'s edge, and 0.40 higher in HSE06 (19 and 14% of G₀W₀'s gap). DD-PBE0's and HISS's differed from the RPA's by 2 and 5% of it (root mean squares), though their gaps are 17% wider. Those tests were made before the hydroxyl was searched at −1. With about twice the starts its energy stayed within 0.05 eV at 17 of 24 sites, fell at six, by up to 0.3 eV (about 25% of r²SCAN's gap), and rose at one, by 0.4. A site then also starts from the whole cell's other minima, which lowered about one in eight, by a median of 0.3 eV and up to 1.2. Others may be missed by as much. In cells eight times as large, 20 forms with two electrons trapped beside one H were relaxed again too. Five of the nine whose filled level lay over r²SCAN's conduction edge or within 0.3 eV of it gave them to the band, but none of 11 deeper ones. With their electrons kept, their levels moved by 0.05 eV (root mean square; 3% of r²SCAN's gap). With the hydroxyl, 13 r²SCAN levels differed in VASP by 0.02 eV (2% of the gap), and 11 lay on average 0.57 eV over the RPA's, HSE06's 0.36 over, DD-PBE0's 0.04 under and HISS's 0.06 over (19, 12, 1 and 2% of G₀W₀'s gap). The correction for images puts its whole charge at the H, which by a model of two point charges lowers its level by about 0.02 eV.", "lab_check": "Nothing that this method gives for defects in this film has been checked against measurements. Against six measured amorphous oxides with Sn or Mg, HSE06's gaps were on average 31% too narrow, and HISS's and DD-PBE0's 12 and 15% off (root mean squares). What follows is of the same method in oxides of In, Ga and Zn alone. We found no measured thermodynamic level or formation energy of this defect in an amorphous film, so those and their trends with composition are unchecked. r²SCAN and HSE06 make H a shallow donor in crystalline ZnO, In₂O₃ and β-Ga₂O₃, as H or muonium is observed to be, while DD-PBE0 and HISS put its (+1/−1) level 0.3 eV under β-Ga₂O₃'s conduction edge. In dense amorphous InGaZnO₄ each method makes the lowest H⁺ stabler than the lowest H⁻ up to the conduction edge, in all eight cells, and in HSE06 no neutral atom was stable at any of 58 sites, as measured carriers and muons imply. A hydroxyl beside two trapped electrons, which was searched after that check, is stabler than the cell's lowest H⁺ at the edge in one of them in DD-PBE0 and HISS, and in none in r²SCAN or HSE06. With no bar set, H⁻'s filled level there (at the 50 or so sites where it stood out from the valence band) was on average 27% shallower in HSE06 than a measured state that grows with H but may be OH's, and 3 to 6% deeper in HISS and DD-PBE0. Five of hydrogen's harmonic wavenumbers in crystalline ZnO and In₂O₃ were 5.3% from measured ones in r²SCAN (root mean square, with the stretches' anharmonicity taken out), which just misses our bar of 5%. HSE06's gap of amorphous InGaZnO₄ is 21% under measured ones, and DD-PBE0's and HISS's are 8 to 9% over.", "cell": {"name": "cell 6", "atoms": "In56 Si4 O92", "side_Å": 12.58, "film's_density_g/cm³": 6.66, "defects_per_cm³": "5e+20"}, "table_in_r²SCAN": {"columns": "the O and its metals; and at its lowest minimum, H's distances to that O and to the next in Å, the furthest move of an atom of the film in Å, and the energy. Energies are in eV, over the table's lowest.", "rows": ["60 In4 1.016 1.59 1.4 0.62", "61 In2Si 0.998 1.96 0.4 1.77", "62 In4 0.980 2.05 0.6 0.72", "63 In4 0.974 2.30 0.9 0.96", "64 In4 0.976 2.19 0.5 1.68", "65 In4 0.976 2.08 0.8 0.80", "66 In3 0.967 2.19 0.3 0.64", "67 In3 0.965 2.33 0.3 0.74", "68 In3 0.976 2.38 0.3 0.54", "69 In4 0.989 1.79 1.0 0.88", "70 In2Si 1.020 1.57 1.2 0.87", "71 In4 0.975 2.04 0.3 0.80", "73 In4 0.972 2.01 0.3 1.23", "74 In2Si 0.980 2.02 0.2 1.78", "75 In3Si 0.988 1.96 0.4 2.02", "76 In3 0.994 1.77 0.4 0.23", "77 In4 0.968 2.41 0.5 1.21", "78 In4 0.995 1.80 0.6 1.31", "79 In4 1.005 1.77 0.8 1.01", "80 In4 0.983 1.90 0.5 0.83", "81 In4 0.998 1.81 0.6 1.76", "82 In4 1.015 1.58 1.4 0.59", "83 In4 0.992 1.69 0.8 0.89", "84 In3 1.009 1.59 0.4 0.14", "85 In4 0.980 2.08 1.2 1.25", "86 In3 0.994 1.80 0.9 0.57", "87 In3 1.030 1.52 1.5 0.60", "88 In2Si 0.972 1.99 0.4 1.79", "89 In4 1.000 1.63 0.4 0.69", "90 In4 1.011 1.57 0.4 0.93", "91 In4 0.999 1.70 1.2 0.89", "92 In4 0.981 2.08 0.6 1.11", "93 In3 0.986 1.68 0.5 1.49", "94 In4 0.975 2.11 0.5 1.19", "95 In4 0.988 1.69 0.7 1.32", "96 In4 0.995 1.65 0.5 0.99", "97 In4 0.969 2.25 0.6 0.63", "98 In4 1.000 1.70 0.5 0.99", "99 In4 1.026 1.57 1.1 1.01", "100 In3 0.971 2.33 1.4 0.56", "101 In3 0.977 2.38 0.3 0.23", "102 In4 1.002 1.55 0.6 1.18", "103 In4 0.989 1.76 0.8 0.55", "104 In4 1.030 1.51 0.8 1.30", "105 In4 1.020 1.52 0.7 0.00", "106 In2Si 0.973 1.79 0.8 0.90", "107 In4 0.987 1.91 1.3 1.00", "108 In3 0.986 1.86 0.3 0.74", "109 In4 0.995 1.71 0.9 0.75", "110 In3 1.060 1.44 1.2 0.14", "111 In4 0.971 1.88 0.7 0.96", "112 In3 1.002 1.59 0.9 0.32", "113 In3 0.997 1.69 0.4 0.34", "114 In4 0.967 2.48 0.6 1.04", "115 In4 1.012 1.60 0.5 1.16", "116 In4 1.052 1.43 0.5 1.28", "117 In2Si 0.985 1.95 0.4 0.99", "118 In4 1.006 1.63 0.7 0.94", "119 In4 0.968 2.22 0.3 0.76", "120 In4 1.017 1.51 1.4 0.03", "121 In3Si 0.982 1.66 0.7 0.73", "122 In3 1.011 1.61 0.3 0.25", "123 In4 1.015 1.59 0.9 0.82", "124 In4 0.995 1.74 1.1 1.23", "125 In4 1.012 1.59 1.2 0.81", "126 In4 0.981 1.78 0.7 0.64", "127 In2Si 0.973 2.01 0.3 0.96", "129 In4 1.006 1.68 0.3 1.58", "130 In4 0.982 1.92 1.2 0.75", "131 In3 1.016 1.60 0.6 0.28", "132 In3 1.004 1.64 0.4 0.36", "133 In3 1.002 1.75 0.5 0.65", "134 In4 0.983 2.01 0.5 0.81", "135 In4 1.021 1.56 0.4 1.56", "136 In2Si 0.970 2.53 0.2 1.06", "137 In3 0.993 1.72 0.4 0.00", "138 In3 0.999 1.79 1.2 0.59", "139 In4 0.981 1.81 0.4 0.99", "140 In2Si 1.025 1.54 1.9 0.64", "141 In3 0.980 1.89 0.3 0.94", "142 In2Si 1.058 1.47 0.9 1.01", "143 In2Si 1.000 1.82 0.7 1.45", "145 In4 0.995 1.78 1.3 1.19", "146 In3 0.973 2.28 0.6 0.74", "147 In4 0.973 2.15 0.6 1.57", "148 In3 0.973 1.92 0.2 0.96", "149 In3Si 0.995 1.67 0.4 2.14", "150 In4 1.005 1.63 0.9 0.88", "151 In4 0.983 2.10 0.3 1.01"], "mean_eV": 0.91, "standard_deviation_eV": 0.45, "mean_by_metals_eV": {"In3": "0.52 at 23 sites", "In4": "0.98 at 52 sites", "In2Si": "1.20 at 11 sites", "In3Si": "1.63 at 3 sites"}}, "O_on_which_no_minimum_was_kept": {"In2Si": 3}, "cell's_gap_eV": {"r²SCAN": 0.95, "HSE06": 1.94, "DD-PBE0": 2.65, "HISS": 2.92, "HSE06, relaxed": 2.03}, "lowest_at_charge_+1": [{"site": "O 105 (In4)", "its_metals_in_the_perfect_film_(and_how_many_O_each_has)": "In at 2.03 Å (5 O), In at 2.25 Å (6 O), In at 2.33 Å (6 O), In at 2.53 Å (6 O)", "hydrogen_is": "a hydroxyl", "hydrogen": [{"nearest_O_Å": 1.019, "next_O_Å": 1.53, "between_those_O_Å": 2.55, "nearest_O's_metals": "In at 2.11 Å (5 O), In at 2.24 Å (6 O), In at 2.51 Å (6 O)", "Bader_charge_e": 0.63}], "H's_wavenumbers_cm⁻¹": [2650, 1272, 1061], "film's_change": {"furthest_move": "O by 0.74 Å", "move_over_0.5_Å": "1 O", "bonds_broken": "1 In–O"}, "atoms_within_3.5_Å_xyz": "H 0.00 0.00 0.00; O 0.67 0.28 -0.72; O -1.08 -0.34 1.02; In -0.24 -0.50 -2.46; O 1.06 -2.20 0.67; In 2.49 -0.93 -0.24; In 1.23 2.42 0.45; In -2.39 -1.42 -0.26; In -0.01 -1.61 2.34; O -1.07 -2.20 -1.63; O 1.19 0.13 2.87; O 2.85 1.14 0.53; O -0.87 1.58 -2.60; In -2.33 1.02 1.99; O -3.14 0.82 -0.06; O -0.50 3.34 -0.22", "formation_energy_eV": {"r²SCAN": -1.72, "HSE06": -1.69, "DD-PBE0": -1.39, "HISS": -1.44, "HSE06, relaxed": -1.64}}, {"site": "O 137 (In3)", "its_metals_in_the_perfect_film_(and_how_many_O_each_has)": "In at 2.06 Å (5 O), In at 2.08 Å (5 O), In at 2.11 Å (6 O)", "hydrogen_is": "a hydroxyl", "hydrogen": [{"nearest_O_Å": 0.993, "next_O_Å": 1.73, "between_those_O_Å": 2.71, "nearest_O's_metals": "In at 2.20 Å (5 O), In at 2.21 Å (6 O), In at 2.31 Å (6 O)", "Bader_charge_e": 0.6}], "H's_wavenumbers_cm⁻¹": [3166, 1170, 1029], "film's_change": {"furthest_move": "O by 0.40 Å", "bonds_broken": "1 In–O", "bonds_made": "1 In–O"}, "atoms_within_3.5_Å_xyz": "H 0.00 0.00 0.00; O 0.70 -0.06 0.70; O -1.13 0.01 -1.31; In 1.49 -2.03 0.05; O -1.30 1.88 1.25; In -0.24 0.66 2.54; In 2.31 1.33 -0.22; O -0.54 -2.62 0.10; In -2.58 0.85 -0.05; O 2.16 -0.69 -1.52; O 0.72 2.61 -0.80; In -0.41 1.75 -2.25; In -1.37 -2.08 -1.86; O -2.87 -0.70 1.27", "formation_energy_eV": {"r²SCAN": -1.72, "HSE06": -1.59, "DD-PBE0": -1.29, "HISS": -1.26, "HSE06, relaxed": -1.56}}, {"site": "O 105 (In4)", "its_metals_in_the_perfect_film_(and_how_many_O_each_has)": "In at 2.03 Å (5 O), In at 2.25 Å (6 O), In at 2.33 Å (6 O), In at 2.53 Å (6 O)", "hydrogen_is": "a hydroxyl", "hydrogen": [{"nearest_O_Å": 1.024, "next_O_Å": 1.53, "between_those_O_Å": 2.56, "nearest_O's_metals": "In at 2.10 Å (5 O), In at 2.22 Å (6 O), In at 2.49 Å (6 O)", "Bader_charge_e": 0.63}], "H's_wavenumbers_cm⁻¹": [2575, 1321, 1070], "film's_change": {"furthest_move": "O by 1.16 Å", "move_over_0.5_Å": "2 O", "bonds_broken": "2 In–O", "bonds_made": "1 In–O"}, "atoms_within_3.5_Å_xyz": "H 0.00 0.00 0.00; O 0.68 0.28 -0.72; O -1.08 -0.35 1.03; In -0.29 -0.44 -2.43; O 1.11 -2.11 0.72; In 2.52 -0.85 -0.22; In 1.12 2.39 0.52; O -0.94 2.61 0.44; In -2.44 -1.37 -0.20; In 0.00 -1.56 2.35; O -1.12 -2.14 -1.59; In -2.10 1.29 1.84; O 2.82 1.21 0.57; O 1.21 0.16 2.90; O -0.90 1.64 -2.57; O -3.23 0.78 -0.03", "formation_energy_eV": {"r²SCAN": -1.68, "HSE06": -1.7, "DD-PBE0": -1.39, "HISS": -1.5, "HSE06, relaxed": -1.65}}, {"site": "O 105 (In4)", "its_metals_in_the_perfect_film_(and_how_many_O_each_has)": "In at 2.03 Å (5 O), In at 2.25 Å (6 O), In at 2.33 Å (6 O), In at 2.53 Å (6 O)", "hydrogen_is": "a hydroxyl", "hydrogen": [{"nearest_O_Å": 1.007, "next_O_Å": 1.55, "between_those_O_Å": 2.44, "nearest_O's_metals": "In at 2.09 Å (6 O), In at 2.31 Å (6 O), In at 2.54 Å (6 O)", "Bader_charge_e": 0.61}], "H's_wavenumbers_cm⁻¹": [2910, 1226, 943], "film's_change": {"furthest_move": "In by 1.45 Å", "move_over_0.5_Å": "4 In and 5 O", "bonds_broken": "5 In–O and 1 Si–O", "bonds_made": "9 In–O"}, "atoms_within_3.5_Å_xyz": "H 0.00 0.00 0.00; O 0.97 -0.19 0.21; O -0.94 0.88 -0.87; In 1.17 1.57 -1.27; In 1.19 -2.20 -0.30; In -2.26 1.50 0.58; O -0.74 1.64 2.12; In 1.30 1.40 2.16; O -0.75 -1.28 2.55; In -1.42 0.32 -2.85; O -2.00 -1.51 -2.04; O 2.47 2.10 0.28; O -0.66 -3.19 -0.02; In -2.04 -2.31 1.25; O 0.72 0.81 -3.15; O -3.05 -0.23 1.63", "formation_energy_eV": {"r²SCAN": -1.66, "HSE06": -1.49, "DD-PBE0": -1.18, "HISS": -1.19, "HSE06, relaxed": -1.46}, "notes": ["Converging it again in HSE06 moved an atom by 0.5 Å, to the same structure as another site, so the two count once in relaxed HSE06."]}], "lowest_H⁻_at_charge_−1,_from_149_starts": [{"hydrogen_is": "H on metal", "hydrogen": [{"nearest_O_Å": 2.3, "its_metals": "In at 1.87 Å (5 O), In at 2.08 Å (5 O), In at 2.44 Å (6 O)", "Bader_charge_e": -0.48}], "H's_wavenumbers_cm⁻¹": [1478, 807, 585], "film's_change": {"furthest_move": "O by 0.52 Å", "move_over_0.5_Å": "1 O", "bonds_made": "1 In–O"}, "atoms_within_3.5_Å_xyz": "H 0.00 0.00 0.00; In -1.02 -1.13 1.09; In -0.93 0.24 -1.84; O 1.05 1.23 -1.63; In 2.40 0.17 -0.39; O 0.10 -2.64 0.18; O -2.00 -1.52 -0.90; O -1.91 0.61 1.96; O 2.19 0.48 1.81; O -2.15 1.68 -0.94; O 0.18 -1.01 2.92; In -1.79 2.48 0.97; O 2.16 -1.61 -2.07; Si 1.79 -0.76 2.82; O 0.23 3.35 0.82", "formation_energy_eV": {"r²SCAN": 1.46, "HSE06": 1.33, "DD-PBE0": 1.01, "HISS": 0.9, "HSE06, relaxed": 1.3}}, {"hydrogen_is": "H on metal", "hydrogen": [{"nearest_O_Å": 2.497, "its_metals": "In at 1.87 Å (5 O), In at 2.02 Å (5 O)", "Bader_charge_e": -0.4}], "H's_wavenumbers_cm⁻¹": [1282, 967, 635], "film's_change": {"furthest_move": "O by 0.63 Å", "move_over_0.5_Å": "1 O", "bonds_made": "1 In–O"}, "atoms_within_3.5_Å_xyz": "H 0.00 0.00 0.00; In -0.51 -0.18 1.79; In 1.64 1.10 -0.43; O 1.74 0.29 1.77; O -2.46 -0.36 -0.64; O 0.94 -1.58 -1.93; O 0.31 2.46 -1.26; O -1.72 1.68 1.47; O 0.80 -2.05 2.05; In 2.54 -1.66 0.93; O 3.26 -0.40 -0.52; In -1.27 3.16 -0.26; O -1.88 -1.78 2.29", "formation_energy_eV": {"r²SCAN": 1.59, "HSE06": 1.43, "DD-PBE0": 1.12, "HISS": 1.0, "HSE06, relaxed": 1.4}}], "level_(+1/−1)_with_H⁻_alone_at_−1,_from_the_conduction_edge_eV": {"r²SCAN": 1.59, "HSE06": 1.51, "DD-PBE0": 1.2, "HISS": 1.2, "HSE06, relaxed": 1.47}, "methods_agree_on_its_sign": true, "lowest_hydroxyls_beside_two_trapped_electrons_at_charge_−1,_from_290_starts": [{"hydrogen_is": "a hydroxyl", "hydrogen": [{"nearest_O_Å": 0.97, "next_O_Å": 2.14, "between_those_O_Å": 3.03, "nearest_O's_metals": "In at 2.23 Å (6 O), In at 2.23 Å (6 O), In at 2.36 Å (7 O)", "Bader_charge_e": 0.58}], "trapped_electrons": {"of_the_highest_filled_level": "In with 3 O has 22% (and gains 0.61 e)"}, "H's_wavenumbers_cm⁻¹": [3621, 771, 682], "film's_change": {"furthest_move": "O by 3.37 Å", "move_over_0.5_Å": "1 O and 1 In", "bonds_broken": "2 In–O", "bonds_made": "3 In–O"}, "atoms_within_3.5_Å_xyz": "H 0.00 0.00 0.00; O -0.33 0.75 0.51; O 1.59 -1.21 -0.77; O -0.20 -1.27 2.20; In 0.89 2.52 -0.10; In 1.41 -2.04 1.15; O 1.59 1.45 -1.77; O 2.01 1.44 1.41; In 0.48 0.68 2.73; In -2.27 1.71 1.07; In -2.35 -0.80 -1.80; O -2.94 0.98 -0.77; O -0.79 -1.63 -2.74; O -1.10 3.12 -0.33; In 0.80 -2.68 -2.02", "formation_energy_eV": {"r²SCAN": 0.51, "HSE06": 0.41, "DD-PBE0": 0.15, "HISS": 0.38, "HSE06, relaxed": 0.35}, "notes": ["Here, in r²SCAN, HSE06, HISS and relaxed HSE06, the highest filled level lies over the conduction edge or within 0.3 eV of it, so in a larger cell the band may take its electrons.", "The film doesn't go back once this form is undone, but in r²SCAN stays 1.40 eV over where it began, which could hide a gain of its own."]}, {"hydrogen_is": "a hydroxyl", "hydrogen": [{"nearest_O_Å": 0.998, "next_O_Å": 1.64, "between_those_O_Å": 2.61, "nearest_O's_metals": "In at 2.24 Å (6 O), In at 2.28 Å (6 O), In at 2.48 Å (4 O)", "Bader_charge_e": 0.62}], "trapped_electrons": {"of_the_highest_filled_level": "In with 4 O has 18% (and gains 0.63 e), In with 5 O has 15% (and gains 0.48 e)", "closest_of_those_metals": "In–In at 2.95 Å, against 3.74 in the perfect film"}, "H's_wavenumbers_cm⁻¹": [3037, 1054, 1012], "film's_change": {"furthest_move": "O by 3.21 Å", "move_over_0.5_Å": "3 O and 2 In", "bonds_broken": "4 In–O", "bonds_made": "5 In–O"}, "atoms_within_3.5_Å_xyz": "H 0.00 0.00 0.00; O -0.28 0.68 -0.68; O 0.61 -0.68 1.37; In 2.18 -1.54 0.37; In 1.15 1.21 2.16; In -1.64 2.19 0.34; O -2.11 -1.79 -0.61; In -1.55 -0.07 -2.38; O 2.38 1.67 0.44; In 1.42 2.34 -1.39; O -1.85 -0.01 2.50; O 2.60 -0.68 -1.60; O 1.00 -2.89 -0.90; O -0.49 2.60 2.02; In -3.02 -0.89 1.12; O -2.47 1.75 -1.56", "formation_energy_eV": {"r²SCAN": 0.77, "HSE06": 0.64, "DD-PBE0": 0.34, "HISS": 0.49, "HSE06, relaxed": 0.62}, "notes": ["The film doesn't go back once this form is undone, but in r²SCAN stays 1.66 eV over where it began, which could hide a gain of its own."]}, {"hydrogen_is": "a hydroxyl", "hydrogen": [{"nearest_O_Å": 0.985, "next_O_Å": 1.72, "between_those_O_Å": 2.65, "nearest_O's_metals": "In at 2.15 Å (7 O), In at 2.25 Å (5 O)", "Bader_charge_e": 0.6}], "trapped_electrons": {"of_the_highest_filled_level": "In with 5 O has 19% (and gains 0.51 e), In with 4 O has 17% (and gains 0.50 e)", "closest_of_those_metals": "In–In at 3.04 Å, against 3.64 in the perfect film"}, "H's_wavenumbers_cm⁻¹": [3287, 1171, 851], "film's_change": {"furthest_move": "O by 2.20 Å", "move_over_0.5_Å": "2 O", "bonds_broken": "2 In–O", "bonds_made": "2 In–O"}, "atoms_within_3.5_Å_xyz": "H 0.00 0.00 0.00; O -0.70 0.40 -0.57; O 1.18 -1.17 0.45; O 1.47 1.93 -0.33; In 0.42 1.37 -2.13; In -0.08 -2.56 -0.62; In -2.57 -0.83 -0.37; In 2.83 0.16 -0.16; In 0.47 2.82 1.34; In 0.92 -1.87 2.44; O 2.37 -0.02 -2.18; O 1.29 1.33 2.66; O -2.87 0.78 -1.81", "formation_energy_eV": {"r²SCAN": 0.82, "HSE06": 0.76, "DD-PBE0": 0.46, "HISS": 0.63, "HSE06, relaxed": 0.71}, "notes": ["Here, in r²SCAN, the highest filled level lies over the conduction edge or within 0.3 eV of it, so in a larger cell the band may take its electrons."]}], "that_level_with_the_lower_of_H⁻_and_a_hydroxyl_beside_two_trapped_electrons_eV": {"r²SCAN": 1.11, "HSE06": 1.06, "DD-PBE0": 0.77, "HISS": 0.94, "HSE06, relaxed": 1.0}, "methods_agree_on_that_one's_sign": true, "note_on_it": "In r²SCAN, HSE06, HISS and relaxed HSE06 it rests on a shallow trap, whose electrons the band may take in a larger cell.", "notes": ["The defect was undone at 74 minima of charge +1, and the film gained under 0.05 eV at each."], "run_times": ["rough r²SCAN relaxations of a search, in our DFT code, 152 runs (152 to 153 atoms): 81 to 3,083 s each on 4 vCPUs (AMD EPYC, Intel Xeon).", "r²SCAN single points at the search's sites, with the search for lower states, in our DFT code, 4 runs (153 atoms): 63 to 89 s each on one H100.", "r²SCAN relaxation and single point, in our DFT code, 16 runs (152 to 153 atoms): 173 to 752 s each on 8 vCPUs (AMD EPYC, Intel Xeon).", "single points in HSE06, DD-PBE0, HISS, with the search for lower states, in our DFT code, 24 runs (152 to 153 atoms): 35 to 65 s each on one H100.", "HSE06 relaxation and single point, in our DFT code, 14 runs (152 to 153 atoms): 20 to 34 s each on one H100.", "single points in r²SCAN, HSE06, DD-PBE0, HISS, with the search for lower states, in our DFT code (152 atoms): 105 s on one H100.", "single points in HSE06, with the search for lower states, in our DFT code (152 atoms): 44 s on one H100.", "the whole cell's rough r²SCAN force constants, by finite differences, in our DFT code, 10 runs (153 atoms): 1,611 to 3,008 s each on 16 vCPUs (AMD EPYC, Intel Xeon).", "the whole cell's rough r²SCAN force constants, by finite differences, in our DFT code, 8 runs (153 atoms): 100 to 147 s each on one H100.", "r²SCAN saddle search and single point, in our DFT code, 10 runs (153 atoms): 223 to 470 s each on 8 vCPUs (AMD EPYC, Intel Xeon).", "HSE06 saddle search and single point, in our DFT code, 10 runs (153 atoms): 27 to 39 s each on one H100.", "the molecule H₂ in each method, in our DFT code (2 atoms): 55 s on one H200.", "r²SCAN force constants by finite differences, in our DFT code, 13 runs (153 atoms): 210 to 840 s each on 8 vCPUs (AMD EPYC, Intel Xeon)."]}